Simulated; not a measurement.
{"fragment": "P", "formula": "P", "face": "Ru(0001)", "about": "Part of a network of reactions for the thermal atomic layer deposition of Ru on itself. The slab was cut from the crystal at rev-vdW-DF2's lattice (a = 2.711, c = 4.276 Å), and is 6.4 Å thick, with its lowest 50% of atoms held. In rev-vdW-DF2's tests of this slab with Cl, CO and an adatom, a finer k-mesh than the energies' moved an energy of adsorption by up to 0.01 eV (0.5%), a wider cell (where the site was the same) by 0.01 eV (0.6%), and more held layers by 0.07 eV (3.3%), where the percentages are of those energies' mean size.", "method": "Plane-wave PAW DFT. rev-vdW-DF2 made the structures and vibrations, from starts that learned potentials proposed, and r²SCAN+rVV10, optB88-vdW and RPBE are single points on those structures. optB88-vdW is close kin to rev-vdW-DF2, so their agreement shows little, and RPBE has no dispersion, so it binds large fragments too weakly. A star marks what is adsorbed. Each fragment is alone in its cell on a clean face, where a film that grows is crowded and rough. Energies are electronic, with no zero-point energy unless they say so. The slab is Ru64, with its lowest 32 atoms held, in a cell of 1.02 nm² by 22.5 Å, with a dipole correction. Its k-mesh is 2×2 shifted for structures and 3×3 shifted for energies, which are extrapolated from a Gaussian smearing of 0.2 eV. Each energy had a search for lower electronic states. rev-vdW-DF2's also tested for a magnet, and the other methods have spin only where it found one. Free molecules and solids were relaxed in rev-vdW-DF2 too, in cells and meshes of their own, and each method has one cutoff for them and the slab. Atoms count as bonded within 1.22 times the sum of their covalent radii plus 0.1 Å, and hollows of different stacking aren't told apart. Wavenumbers are with the slab held still, so by the reduced mass the stretch of a bond to one of its atoms is too low, by up to about half where that atom is much the lighter.", "search": "The learned potential PET-MAD relaxed 32 starts, which were made by docking it at random sites. Another learned potential relaxed 48 more starts. DFT relaxed 2 of the proposed structures.", "known_errors": ["Against 9 binding energies of H, O and small molecules on Ru, Rh and Ir, derived from measurements, the mean absolute error was 0.33 eV (29% of the mean size) in rev-vdW-DF2, 0.49 (43%) in r²SCAN+rVV10, 0.33 (29%) in optB88-vdW and 0.29 (25%) in RPBE. In rev-vdW-DF2, all of them were too strong. RPBE's error is mostly that of NH₃ and two alkanes, which it binds too weakly or not at all. In rev-vdW-DF2, 7 differences between them of over 0.2 eV (0.61 on average) were 25% off, and 100% had the right sign. So rev-vdW-DF2 missed our pass mark (0.2 eV and 25%, with differences under 50% off and 85% right in sign). Trends between faces are barely tested. No measured case had a halogen, a precursor or a large ligand, or was on Mo or a compound.", "No measured case had B, Si, P, a bare cluster or a C–C scission, and the error in an energy of formation grows with each atom.", "A random 75 early fragments were searched again, about three times as hard and from another seed. In rev-vdW-DF2 that found a state over 0.1 eV lower (3% of a mean formation energy) in 6 of them, by at most 0.8 eV. The larger ones among them had had about 50 to 65 starts on PET-MAD, where later ones have 112."], "formation_energy_eV": {"reaction": "PH3(g) → P* + 1.5 H2(g)", "rev-vdW-DF2": -2.26, "r²SCAN+rVV10": -2.41, "optB88-vdW": -2.18, "RPBE": -1.78, "range": "0.63 eV, 29% of their mean size (0.23 eV without RPBE)", "signs": "agree"}, "in_rev-vdW-DF2": {"bonded": "P to 3 Ru", "bonds_to_the_slab_Å": {"P1–Ru(s)": [2.3, 2.3, 2.3]}, "bader_charge_e": -0.14, "work_function_eV": {"clean": 5.3, "with_it": 5.31}, "d_band_centre_of_the_bonded_atoms_when_clean_eV": -1.46, "largest_move_of_a_slab_atom_Å": 0.14, "wavenumbers_cm-1": "228 231 335", "poses_and_their_eV_above_it_on_the_structures_mesh": [["P to 3 Ru", 0.0], ["P to 3 Ru", 0.25]], "structure_Å": "P1 0.00 0.00 1.63; Ru(s) -1.46 -0.85 0.06; Ru(s) 1.46 -0.84 0.06; Ru(s) 0.00 1.69 0.06"}, "run_times": ["a search for a fragment's poses with the learned potential PET-MAD (65 atoms): 65 s on 16 vCPUs (AMD EPYC).", "relaxations with a learned potential, and not DFT (65 atoms): 6 s on one shared H100.", "rev-vdW-DF2 relaxation of a slab, 3 runs (64 to 65 atoms): 29 to 40 s each on 16 vCPUs (AMD EPYC).", "rev-vdW-DF2 single point on a slab, with a search for lower electronic states, 3 runs (64 to 65 atoms): 16 to 318 s each on 16 vCPUs (AMD EPYC).", "r²SCAN+rVV10 single point on a slab, with a search for lower electronic states, 2 runs (64 to 65 atoms): 97 to 130 s each on 16 vCPUs (AMD EPYC).", "optB88-vdW single point on a slab, with a search for lower electronic states, 2 runs (64 to 65 atoms): 32 to 52 s each on 16 vCPUs (AMD EPYC).", "RPBE single point on a slab, with a search for lower electronic states, 2 runs (64 to 65 atoms): 24 to 45 s each on 16 vCPUs (AMD EPYC).", "rev-vdW-DF2 force constants of an adsorbate by finite differences in the DFT code (65 atoms): 101 s on 16 vCPUs (AMD EPYC)."]}